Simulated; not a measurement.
{"formula": "GdNiSb2", "space_group": "P4/nmm", "property": "Mössbauer parameters", "of": {"nucleus": "121Sb"}, "method": {"name": "r²SCAN", "program": "dft", "known_error": "In our tests its isomer shifts missed 16 measured ones by 0.5 mm/s on average, and its quadrupole couplings missed 83 measured ones of various elements, three of them Sb's, by 10% in the median."}, "notes": ["The parameters are for atoms at rest. Velocities are for the γ ray of 37.13 keV. The coupling is eQVzz, for the ground level's tabulated quadrupole moment Q of −543 mb (Stone, IAEA, INDC(NDS)-0833, 2021). A site's number counts its element's sites in the structure's order.", "The hyperfine field rests on the calculated magnetic order, leaves out its orbital and dipolar parts, and isn't given as a value. At Sb in Pd₂MnSb it was 15% too large (Phys. Rev. C 13, OSTI 7362589).", "The isomer shift is against InSb, from the density at the nucleus by a straight line that is fitted to the measured shifts of 16 sites. In our tests that line put InSb itself at +0.47 mm/s, and not at zero. How well it ranks similar crystals hasn't been tested.", "Spin–orbit coupling is left out, which can move the gradients at and beside Gd and Sb. In our tests it moved some heavy elements' by next to nothing, and Bi's in Bi₂Se₃ by over half.", "The gradients are those of the magnetic state, whose order, uneven filling of the orbitals or slight distortion can give a site a gradient or an asymmetry that the structure's symmetry forbids.", "The remaining notes are on the crystal's structure and ground state.", "r²SCAN can choose the wrong magnetic order in a metal."], "values": {"sites": {"Sb1": {"isomer_shift_mm_per_s": -1.21, "quadrupole_coupling_mm_per_s": 15.19, "Vzz_1e21_V_per_m2": -34.6, "asymmetry": 0, "Vzz_axis": "along c", "contact_hyperfine_field_T": null}, "Sb2": {"isomer_shift_mm_per_s": 1.62, "quadrupole_coupling_mm_per_s": -2.28, "Vzz_1e21_V_per_m2": 5.2, "asymmetry": 0, "Vzz_axis": "along c", "contact_hyperfine_field_T": null}}, "mean_isomer_shift_mm_per_s": 0.21}, "structure": {"origin_choice": 2, "cell": {"a": 4.348, "c": 9.557}, "sites": [["Gd", "2c", 0.25, 0.25, 0.2396], ["Ni", "2a", 0.75, 0.25, 0], ["Sb", "2b", 0.75, 0.25, 0.5], ["Sb", "2c", 0.25, 0.25, 0.8646]], "relaxed_in": "r²SCAN", "starting_structure": "a calculated one from the Open Quantum Materials Database"}, "ground_state": {"method": "r²SCAN", "program": "dft", "energy_above_hull_meV_per_atom": 54, "magnetic_order": "antiferromagnetic"}, "notes_on_the_results": {"notes": ["At Sb1 the calculation gives a contact hyperfine field of zero.", "At Sb2 the calculation gives a contact hyperfine field of size 14.2 T.", "By Löwdin's projections, Sb1's valence shell holds 1.67 s and 3.40 p electrons, of which the p orbital along the axis of Vzz holds 1.38 electrons, and the two across it 1.01 each on average; Sb2's valence shell holds 1.55 s and 3.74 p electrons, of which the p orbital along the axis of Vzz holds 1.23 electrons, and the two across it 1.26 each on average. These counts move charge from anions to cations, so they compare only between sites with like neighbours, and to about 0.03 electron. In our tests such counts followed large changes of a gradient, but not always those of about 10%. In a few test crystals an s electron was worth about −19 mm/s of shift, and a p electron +1."]}, "run_times": {"this_property": ["r²SCAN single point with electric field gradients, 2 runs (8 atoms, spin-polarised): 53 s (1,024 k-points) and 1.9 min (2,250 k-points) on 16 vCPUs (AMD EPYC).", "r²SCAN single point (8 atoms, 486 k-points, spin-polarised): 2.2 min on 4 vCPUs (AMD EPYC).", "Together these used 52 vCPU-minutes."]}}